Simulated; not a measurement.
{"formula": "VMoAs2", "space_group": "Pmc2_1", "property": "surface energy and work function", "of": {"face": "(0 0 1)", "terminations": ["As, with Mo at 1.75 Å beneath it as cut", "As, with V at 1.76 Å beneath it as cut"]}, "method": {"name": "r²SCAN on a slab", "program": "dft", "known_error": "In our r²SCAN tests on four faces of Fe and Ni, work functions were 0.25 to 1.0 eV too low, and Fe's mean surface energy matched measurement; other magnets' are untested."}, "notes": ["The slab was started in the crystal's magnetic order, and no other was tried at the face.", "The surface stress is rough: in our test on one face of a metal, it went from 0.8 to 1.9 N/m with the mesh and the thickness.", "The moments are sizes, for each element's outermost atoms, however deep those lie. Each is within a sphere whose radius is about 0.4 of its atom's shortest bond, so a change in that bond at the face changes the value by that alone.", "The cut isn't flat, but goes round some atoms.", "The cut breaks 13.9 Mo–As (2.60 to 2.69 Å), 13.9 V–As (2.57 to 2.65 Å), 4.6 Mo–Mo (3.06 Å) and 4.6 V–V (3.06 Å) bonds per nm², for the two new faces together.", "The slab's two sides differ, so its energy and stress are their means, and any pair of numbers is in the order of the terminations.", "The slab is bare and stoichiometric. A learned potential (PET-OMat) chose its cut and starting positions, from which r²SCAN relaxed it, with its middle held. A reconstruction may have been missed, and no other thickness was tried.", "The remaining notes are on the crystal's structure and ground state.", "r²SCAN can give a metal moments that are too large, or that the real one lacks, and can choose the wrong order."], "values": {"mean_surface_energy_J_per_m2": 1.9, "work_function_eV": [5.11, 5.18], "mean_tensile_surface_stress_averaged_over_directions_N_per_m": 1.3, "outer_atoms_move_out_from_slab_middle_A": [{"As": -0.01}, {"As": -0.06}], "moment_within_spheres_of_topmost_atoms_μB": [{"V": 1.37}, {"V": 1.27}], "their_moment_within_spheres_in_the_crystal_μB": [{"V": 1.31}, {"V": 1.31}]}, "structure": {"cell": {"a": 3.389, "b": 6.376, "c": 5.915}, "sites": [["V", "2a", 0, 0.0602, 0], ["Mo", "2b", 0.5, 0.4389, 0.0154], ["As", "2a", 0, 0.3171, 0.3104], ["As", "2b", 0.5, 0.1766, 0.7022]], "relaxed_in": "r²SCAN", "starting_structure": "a calculated one from the Materials Project", "slab": {"atoms": 32, "thickness_A": 11.8, "surface_cell": {"a": 6.38, "b": 6.78, "gamma": 90.0}}}, "ground_state": {"method": "r²SCAN", "program": "dft", "energy_above_hull_meV_per_atom": 36, "magnetic_order": "antiferromagnetic"}, "run_times": {"this_property": ["The learned potential PET-OMat, first guess at the structure, which DFT may not use (16 atoms): 14 s on 4 vCPUs (AMD EPYC).", "The learned potential PET-OMat, screening and relaxations of candidate slabs, 3 runs (at most 96 atoms): from 80 s (1 face) to 2.6 min (14 faces) on 16 vCPUs (Intel Xeon), summing to 5.4 min.", "r²SCAN relaxation in a fixed cell, 3 runs (spin-polarised, cell with vacuum): from 3.0 min (32 atoms, 36 k-points, 8 steps) to 9.0 min (48 atoms, 30 k-points, 7 steps) on 16 vCPUs (AMD EPYC), summing to 17 min.", "r²SCAN single point, 6 runs (spin-polarised): from 72 s (16 atoms, 792 k-points) to 7.5 min (48 atoms, 56 k-points, cell with vacuum) on 16 vCPUs (AMD EPYC), summing to 16 min.", "Together these used 10 vCPU-hours.", "These runs were for 3 cuts of its faces together."]}}